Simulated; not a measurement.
{"film": "Ir", "face": "Ir(100)", "precursor": "IrF6", "co_reactants": ["H2"], "about": "A calculated cycle of thermal atomic layer deposition (ALD), in growth on one face of the film itself, so it says nothing of nucleation on another material. Its values are calculated, and use a measurement only where they say so. The precursor and the process may never have been tried, and volatility wasn't calculated. * marks an adsorbed species, (g) a gas and (s) a solid. Formulas show which atoms are joined, and no multiple bonds.", "caveat": "In rev-vdW-DF2's tests of this slab with Cl, CO and an adatom, a finer k-mesh than the energies' moved an energy of adsorption by up to 0.009 eV (0.5%), a wider cell (where the site was the same) by 0.02 eV (0.9%), and more held layers by 0.06 eV (3.3%), where the percentages are of those energies' mean size. This face is as it was cut. A real clean Ir(100) takes on a denser, nearly hexagonal top layer, which many adsorbates undo, and which wasn't calculated.", "series": ["Thermal ALD on Ir(100) with H2, in which the metal's precursor changes", "Thermal ALD on Ir(100) from IrF6, in which the co-reactant changes", "Thermal ALD from IrF6 and H2, in which the film or its face changes"], "conditions": "IrF6 at 10 Pa for 2 s, then H2 at 100 Pa for 10 s, each followed by 5 s in vacuum.", "method": {"slab": "The slab was cut from the crystal at rev-vdW-DF2's lattice (a = 3.859 Å), and is 7.7 Å thick, with its lowest 60% of atoms held. In rev-vdW-DF2 its surface energy is 22% above that of the lowest face that was tried, (111).", "dft": "Plane-wave PAW DFT in our DFT code. Each adsorbed fragment and each step was calculated alone on a slab about 11 to 14 Å wide. Learned potentials proposed poses and paths, and rev-vdW-DF2 gave the structures and the adsorbates' harmonic vibrations. r²SCAN+rVV10, optB88-vdW and RPBE are single points on those. optB88-vdW is close kin to rev-vdW-DF2, so their agreement shows little. RPBE has no dispersion, and can leave a molecule unbound on those structures, which acts as a false barrier to its landing, so its kinetics means little for bulky precursors.", "network": "The steps were listed by rule: the loss of each ligand, the scissions of small fragments, chosen transfers of H and of ligands, and the ways to volatile products. A step outside that list may be faster. A metal complex or silane that any of our cycles doses is taken only in the pose in which it lands, even where a step makes it on the face. Some have a form that is lower by 0.2 to about 2 eV, so such a step can be far too slow.", "rates": "Harmonic transition-state theory, on the adsorbates' own modes less a saddle's lowest, with those under 50 cm⁻¹ raised to that, and ideal gases with their full entropy. There's no tunnelling, and equivalent paths count once. Diffusion and a molecule's landing in its adsorbed state are assumed to have no barrier. An atom joins or leaves a solid, with no barrier, as a bare adatom. On a flat face a lone one usually lies well above the solid, so the last ligand may leave more easily at a real step or island. A metal atom can also do so with one of the face's O, as at a kink, and in a further run with one halogen. Either can give etching, which may or may not be real. Where DFT's layers of a compound film's own elements, or of Al or Zn, gather into islands, atoms also pass straight between those and the solids, which can speed etching as well as growth, though a step's values are a lone adatom's. Other atoms first have to leave theirs.", "simulation": "Our own mean-field rate equations, with 15 sites a nm² and nothing fitted to measurements, ran from the clean face for up to 100 cycles. Residues can go on building up for thousands, so even a growth that isn't marked as still changing may later fall, or stop. By-products never return, one with a metal, Si or B but no C or H leaves no faster than its vapour pressure in that functional allows (where it isn't also a reactant, and the calculated solids and 100 Pa of O2 can make it up; RPBE's is often many powers of ten above the others', and can give false etching), and the face keeps its structure. In a cycle, residues stay on top and block the face, and a solid that their chemical potentials favour is only noted. The precursor was also run by itself, on the steps that all its cycles on this face share, and once more with its metal's carbides, nitrides, oxides and phosphides free to grow and one atomic layer of the film within reach. Any carbon of its own can also become graphite, with no barrier, in a third such run, and in no other. In those three its own O, and its N except on a nitride, are crowded as its other fragments are. No other solid has a surface of its own, so the model can miss the growth of an oxide that ends a real window. The cycles ended sooner only where they repeated exactly, or were very slow to integrate. Any others are marked as still changing if their deposit varied by over 5% plus 0.005 atoms a nm² in the last 30, unless they swing. A swing's mean can depend on the time steps. Bare foreign adatoms that are under 1e-20 a site name no solid, unless the face also holds islands of them, or bare carbon chains.", "crowding": "A fragment's binding weakens as in DFT's layers of it, or of one with the same two or more atoms other than H, and steeply beyond the densest, which a small cell can make too sharp for a large ligand. Any other, and NH3, is raised by the layer's spreading pressure times its van der Waals footprint, and if it's volatile by at most its binding. Any attraction in DFT's layers is left out, unless single atoms gather into islands. A gas with a calculated vapour pressure counts as volatile above 1e-4 Pa, a sharp switch that can itself start or stop the growth. Only this cycle's own layers lend their curves, so another cycle on this face may crowd the same fragment differently. A molecule that may lie on top of the layer takes almost no room, so one that evaporates slowly can pile up past a layer. A metal complex's saddle is raised as its reactants are, and any other by the mean of its two sides. There are no hydrogen bonds between unlike species, so NH3 and H2O are hindered too much. In 5678 of our rev-vdW-DF2 calculations of a fragment or a saddle in a layer of another, made after this rule was chosen, the mean rise was 0.52 eV, and 0.80 eV by this rule, whose mean error was 0.50 eV (77% of the rises' mean size). 40% of those layers were of O, CO, Cl or F, and 75% on pure metals. A full layer can jam, since a step's products need their whole size in it, which can give a false lack of growth. Growth can be very sensitive to those sizes: making one residue 7% smaller cut one cycle's a hundredfold, and giving fragments that differ only in H their own sizes, in place of one, moved some onsets by over 200 K, in several functionals alike. The model also assumes that H crowds only H, that bare metal atoms crowd only each other, that a co-reactant's own O, N, halogen, Si, B, Al or Zn species crowd only each other (but for O beside a halide or oxide precursor), and that all the rest crowd each other. In DFT's layers those groups do crowd each other. The assumption stands in for a real layer's defects and for reactions on top of it, so the groups' amounts can add up to more than a real face holds. One further run has a single group."}, "checks_against_measurements": ["This model missed our pass mark against published processes (70% of each outcome right, and temperatures within 50 K, better than guessing their median and 75% in order). So did an earlier version, whose cases guided its changes. It ran at its own doses, on flat faces, and is fitted to no case, but wasn't built blind to any. Growth counted, self-limited or not, at any temperature that the paper tried, unless one foreign solid stayed favoured. The figures are rev-vdW-DF2's. Its new cases are too few for a pass. Of 6 processes that grew the metal, it grew it in 3, but all of those are just old cases with one more dose. In 6 that grew an oxide or a nitride, it grew no metal, but nothing else either. For 7 precursors, its temperatures of decomposition were a mean 219 K from the published ones (42% of the absolute temperature; +162 K with its sign), or 120 K (23%; +40 K) if their carbon can become graphite, against 85 K for guessing their median. Many of the published ones are only upper bounds, and one is disputed. On the old cases, which are no test of the changes, it grew the metal in 19 of the 24 that did (RPBE in 4, and rev-vdW-DF2 in 2 if every adsorbate crowds every other), and wrongly in 3 of the 11 that didn't. It was off by 78 K (16%; +58 K) in 18 lowest reported temperatures of growth, against 47 K for guessing, and by 267 K (50%; +255 K) in 8 of decomposition, or 126 K (24%; +37 K) with graphite, against 86 K. Temperatures outside 50 to 650 °C count as those ends, and without graphite 9 of the 15 precursors didn't decompose below 650 °C. Most of the processes that grew the metal burn the ligands of Ru, Rh or Ir, and none confirms the model's growth from a chloride, or of a silicide or an aluminide.", "The model also missed our pass mark on published processes for Co, Cu, Ni, Pt, W and four nitrides, with no silicide or aluminide among them. They were listed beforehand, but the model was then changed after runs on closely related cycles, and a few weren't calculated. In rev-vdW-DF2 it grew the metal in 13 of 15 that did (7 if every adsorbate crowds every other, and 4 in RPBE), though two of those were only a Cu precursor's own decomposition. The count stayed at 13 until more of nitrogen's steps were added, which made it 14, but that came after these results had been seen, so the gain is no test. It grew the metal in just 2 of 12 more that had been set aside as poorer tests. It grew a conducting nitride in 2 of 10 that did, and only from 450 °C. Of 28 that gave an oxide, another nitride or nothing, it wrongly grew the conductor in 11 (4 with that crowding), and nothing in 14. With O₂ or O₃ as the only co-reactant, all 12 processes of Co, Cu, Ni and W really gave oxides, but it gave the metal in 7. It was off by a mean 122 K (23% of the absolute temperature; +89 K with its sign) in 11 lowest reported temperatures of growth, most of all on the nitrides, against 79 K for guessing their median. In 11 temperatures of decomposition, many only bounds and none on Cu or Ni, it was off by 264 K (51%; +264 K), or 135 K (26%; +84 K) with graphite, against 66 K. Those figures count as 650 °C the 2 that didn't grow below that, and the 7 that didn't decompose (1 with graphite).", "Against the tabulated enthalpies of 26 whole reactions of 12 precursors (halides, carbonyls and RuO₄), for each molecule of precursor, the mean absolute error was 1.57 eV (47% of the mean size) in rev-vdW-DF2, 1.59 (47%) in r²SCAN+rVV10, 1.94 (57%) in optB88-vdW and 1.76 (52%) in RPBE. Every one was too far uphill in every method, so the methods' spread doesn't show this error. VASP repeated three of them in all but RPBE, and was a further 0.05 to 0.36 eV uphill (2% to 13% of the error). In rev-vdW-DF2, 93 differences between them of over 0.3 eV (5.1 on average) were 15% off, and 95% had the right sign. So rev-vdW-DF2 missed our pass mark (0.5 eV and 15%). For 3 that burn two precursors' ligands, the mean absolute error was 5.53 eV (8.9% of the mean size) in rev-vdW-DF2, 4.46 (7.1%) in r²SCAN+rVV10, 5.67 (9.1%) in optB88-vdW and 4.88 (7.8%) in RPBE. So rev-vdW-DF2 missed our pass mark (the same).", "Against 15 barriers of small molecules on Ru, Rh, Ir and NiAl, derived from measurements (three are those of functionals that match molecular beams, one of them RPBE), the mean absolute error was 0.41 eV (46% of the mean size) in rev-vdW-DF2, 0.50 (55%) in r²SCAN+rVV10, 0.35 (39%) in optB88-vdW and 0.16 (18%) in RPBE. On average rev-vdW-DF2 put the 7 from the gas 0.56 eV (77%) too low, the 5 splittings on the surface 0.29 eV (31%) too low and the 3 recombinations 0.28 eV (22%) too high. In rev-vdW-DF2, 29 differences between them of over 0.2 eV (0.87 on average) were 58% off, and 86% had the right sign. So rev-vdW-DF2 missed our pass mark (0.2 eV and 25%, with differences under 50% off and 85% right in sign). RPBE met it. Trends between faces are barely tested. No measured case had a halogen, a precursor or a large ligand, or was on Mo or a silicide.", "Against 9 binding energies of H, O and small molecules on Ru, Rh and Ir, derived from measurements, the mean absolute error was 0.33 eV (29% of the mean size) in rev-vdW-DF2, 0.49 (43%) in r²SCAN+rVV10, 0.33 (29%) in optB88-vdW and 0.29 (25%) in RPBE. In rev-vdW-DF2, all of them were too strong. RPBE's error is mostly that of NH₃ and two alkanes, which it binds too weakly or not at all. In rev-vdW-DF2, 7 differences between them of over 0.2 eV (0.61 on average) were 25% off, and 100% had the right sign. So rev-vdW-DF2 missed our pass mark (0.2 eV and 25%, with differences under 50% off and 85% right in sign). Trends between faces are barely tested. No measured case had a halogen, a precursor or a large ligand, or was on Mo or a compound."], "this_network": {"fragments": 12, "steps": {"with a saddle": 9, "dropped, since a fragment of theirs falls apart by itself": 3, "left out for want of a value": 1}, "layers": 2, "left_out": ["IrF6* + H* → IrF5* + HF*"]}, "how_steps_are_given": "Each functional's list is the reaction energy and the barrier (electronic, in eV), and log10 of the rate constant per second at 200, 300 and 400 °C. All are for the bare face, and count from reactants that lie apart, so crowding changes them. A rate is the constant times each reactant's coverage, and a landing's is for one site at its dose's pressure. The bonds and the prefactor are rev-vdW-DF2's, and the prefactor goes with the electronic barrier at 300 °C. The lists of fastest steps rank only scissions, chosen transfers and desorption, and not additions or most other reverse steps, which may be faster.", "cycle": {"simulation": "rev-vdW-DF2's at 400 °C", "outcome": "etching", "route": "A closed route for one unit of film, which doesn't run at any useful rate. It's pieced together from the commonest steps in any of that simulation's cycles, with a preference for taking up a co-reactant and for ordinary by-products.", "net": {"reaction": "IrF6(g) + 3 H2(g) → Ir(s) + 6 HF(g)", "electronic energy, and free energy at 200, 300 and 400 °C with each gas at 1 bar, in eV": {"rev-vdW-DF2": [-5.99, -7.2, -7.52, -7.85], "r²SCAN+rVV10": [-5.9, -7.11, -7.44, -7.76], "optB88-vdW": [-5.59, -6.8, -7.13, -7.45], "RPBE": [-5.96, -7.17, -7.5, -7.82]}, "agreement": "The functionals agree on the sign at 300 °C, where they differ by up to 0.39 eV, or 5% of its mean size.", "by_other_methods": {"about": "Enthalpy at 298 K, partly from measurement. The gases and the solid's free atoms are in each method, in Gaussians, with rev-vdW-DF2's vibrations. The atoms condense by their elements' measured enthalpies of sublimation (CRC Handbook, 2000), and a compound forms from its elements in rev-vdW-DF2. It has no spin–orbit coupling, whose lowering of a heavy atom would put deposition further downhill. No rate or simulation uses it. Against the tabulated enthalpies of 12 reductions of gaseous halides and oxides by H₂, the mean absolute error was 0.46 eV (20% of the mean size) in ωB97M-V, 0.55 (23%) in ωB97M(2) and 0.35 (15%) in CCSD(T). So ωB97M-V missed our pass mark (0.5 eV and 15%). On the 26 reactions by which the slabs' methods were checked, the mean absolute error was 0.72 eV (21% of the mean size) in ωB97M-V, 0.85 (25%) in ωB97M(2) and 0.32 (9.4%) in CCSD(T). On the 3 that burn ligands, the mean absolute error was 1.68 eV (2.7% of the mean size) in ωB97M-V, 1.68 (2.7%) in ωB97M(2) and 0.32 (2.1%) in CCSD(T) (on the 1 that gave a value). No scored case had Rh or Ir.", "enthalpy_at_25_°C_eV": {"CCSD(T)": -7.9, "ωB97M-V": -7.48, "ωB97M(2)": -7.06}}}, "doses": [{"dose": "IrF6", "sum": "IrF6(g) → Ir(s) + 6 F*", "steps": [{"step": "IrF6(g) → IrF6*", "rev-vdW-DF2": [-2.39, 0.0, 3.7, 3.6, 3.6], "r²SCAN+rVV10": [-2.87, 0.0, 3.7, 3.6, 3.6], "optB88-vdW": [-2.58, 0.0, 3.7, 3.6, 3.6], "RPBE": [-1.04, 0.0, 3.7, 3.6, 3.6]}, {"step": "IrF6* → IrF5* + F*", "rev-vdW-DF2": [-1.43, 0.07, 12.2, 12.3, 12.4], "r²SCAN+rVV10": [-1.65, 0.1, 11.9, 12.0, 12.2], "optB88-vdW": [-1.35, 0.07, 12.2, 12.3, 12.4], "RPBE": [-1.24, 0.04, 12.5, 12.5, 12.6], "bonds_at_the_saddle": "Ir–F 2.50 Å", "log10_prefactor": 12.9}, {"step": "IrF5* → IrF4* + F*", "rev-vdW-DF2": [-0.4, 0.45, 8.5, 9.3, 9.9], "r²SCAN+rVV10": [-0.47, 0.59, 7.0, 8.1, 8.9], "optB88-vdW": [-0.51, 0.36, 9.5, 10.1, 10.6], "RPBE": [-0.29, 0.39, 9.1, 9.8, 10.3], "bonds_at_the_saddle": "Ir–F 2.64 Å", "log10_prefactor": 13.3}, {"step": "IrF4* → IrF3* + F*", "rev-vdW-DF2": [-0.75, 0.26, 10.3, 10.8, 11.2], "r²SCAN+rVV10": [-0.73, 0.4, 8.9, 9.7, 10.2], "optB88-vdW": [-0.62, 0.35, 9.4, 10.1, 10.5], "RPBE": [-0.85, 0.17, 11.4, 11.7, 11.9], "bonds_at_the_saddle": "Ir–F 2.15 Å", "log10_prefactor": 13.1}, {"step": "IrF3* → IrF2* + F*", "note": "In DFT further bonds parted beyond its top.", "rev-vdW-DF2": [-0.53, 9.7, 10.4, 10.8], "r²SCAN+rVV10": [-0.45, 0.48, 8.6, 9.5, 10.1], "optB88-vdW": [-0.54, 9.7, 10.4, 10.9], "RPBE": [-0.62, 0.35, 10.0, 10.6, 11.0], "bonds_at_the_saddle": "Ir–F 2.45 Å", "log10_prefactor": 13.7}, {"step": "IrF2* → IrF* + F*", "rev-vdW-DF2": [-0.67, 0.12, 11.1, 11.3, 11.5], "r²SCAN+rVV10": [-0.83, 0.1, 11.4, 11.5, 11.7], "optB88-vdW": [-0.67, 0.12, 11.1, 11.3, 11.5], "RPBE": [-0.55, 0.15, 10.8, 11.1, 11.3], "bonds_at_the_saddle": "Ir–F 2.03 Å", "log10_prefactor": 12.4}, {"step": "IrF* → Ir* + F*", "rev-vdW-DF2": [1.03, 1.42, -2.4, 0.2, 2.1], "r²SCAN+rVV10": [0.99, 1.44, -2.6, 0.1, 2.0], "optB88-vdW": [0.97, 1.36, -1.8, 0.7, 2.5], "RPBE": [1.21, 1.56, -3.8, -1.0, 1.1], "bonds_at_the_saddle": "Ir–F 2.73 Å", "log10_prefactor": 12.7}, {"step": "Ir* → Ir(s)", "reaction_energy_eV": {"rev-vdW-DF2": -0.85, "r²SCAN+rVV10": -0.91, "optB88-vdW": -0.74, "RPBE": -0.7}}]}, {"dose": "H2", "sum": "3 H2(g) + 6 F* → 6 HF(g)", "steps": [{"step": "H2(g) → H2*", "times": "3", "rev-vdW-DF2": [-0.05, 0.0, 5.8, 5.7, 5.7], "r²SCAN+rVV10": [-0.07, 0.0, 5.8, 5.7, 5.7], "optB88-vdW": [-0.06, 0.0, 5.8, 5.7, 5.7], "RPBE": [0.03, 0.03, 5.8, 5.7, 5.7]}, {"step": "H2* → 2 H*, with no saddle by assumption", "times": "3", "note": "Many starts of H2* fell apart as they relaxed on the learned potential PET-MAD, so the simulation lets it split and rejoin with no saddle, beside any path that has one. DFT didn't test that.", "reaction_energy_eV": {"rev-vdW-DF2": -1.24, "r²SCAN+rVV10": -1.51, "optB88-vdW": -1.13, "RPBE": -1.04}}, {"step": "F* + H* → HF*", "times": "6", "rev-vdW-DF2": [0.46, 0.9, 4.2, 5.8, 7.0], "r²SCAN+rVV10": [0.71, 1.11, 1.9, 3.9, 5.4], "optB88-vdW": [0.47, 0.92, 4.0, 5.6, 6.8], "RPBE": [0.15, 0.82, 5.1, 6.5, 7.6], "bonds_at_the_saddle": "F–H 1.29 Å", "log10_prefactor": 13.7}, {"step": "HF* → HF(g)", "times": "6", "rev-vdW-DF2": [0.18, 0.18, 11.1, 11.3, 11.4], "r²SCAN+rVV10": [0.25, 0.25, 10.4, 10.7, 10.9], "optB88-vdW": [0.2, 0.2, 10.9, 11.1, 11.3], "RPBE": [0.04, 0.04, 12.6, 12.5, 12.5], "log10_prefactor": 12.9}]}]}, "competing_reactions": {"fastest_steps_of_each_reactant_and_ligand": {"IrF6*": [{"step": "IrF6* → IrF5* + F*", "values": "as above"}, {"step": "IrF6* → IrF6(g)", "rev-vdW-DF2": [2.39, 2.39, -8.7, -4.4, -1.4], "r²SCAN+rVV10": [2.87, 2.87, -13.8, -8.6, -5.0], "optB88-vdW": [2.58, 2.58, -10.7, -6.1, -2.8], "RPBE": [1.04, 1.04, 5.7, 7.5, 8.7], "log10_prefactor": 16.6}], "H2*": [{"step": "H2* → 2 H*, with no saddle by assumption", "values": "as above"}, {"step": "H2* → H2(g)", "rev-vdW-DF2": [0.05, 0.05, 11.7, 11.6, 11.6], "r²SCAN+rVV10": [0.07, 0.07, 11.5, 11.5, 11.4], "optB88-vdW": [0.06, 0.06, 11.5, 11.5, 11.5], "RPBE": [-0.03, 0.0, 12.6, 12.3, 12.2], "log10_prefactor": 12.1}]}, "the_precursor_alone": {"about": "One dose and purge of the precursor on the clean face at 400 °C, in rev-vdW-DF2's simulation.", "gases_given_off_less_taken_up_per_nm2": {"IrF4(g)": 8.5, "IrF6(g)": -7.2, "IrF5(g)": 0.0093}, "left_on_each_nm2": {"F*": 6.5, "IrF*": 2.6, "IrF2*": 0.22}, "one_of_its_routes": "IrF6(g) → IrF4(g) + 2 F*", "steps": [{"step": "IrF6(g) → IrF6*", "values": "as above"}, {"step": "IrF6* → IrF5* + F*", "values": "as above"}, {"step": "IrF5* → IrF4* + F*", "values": "as above"}, {"step": "IrF4* → IrF4(g)", "rev-vdW-DF2": [3.02, 3.02, -14.1, -8.7, -4.9], "r²SCAN+rVV10": [3.37, 3.37, -17.9, -11.8, -7.5], "optB88-vdW": [3.15, 3.15, -15.5, -9.8, -5.8], "RPBE": [1.59, 1.59, 1.0, 3.9, 5.8], "log10_prefactor": 17.9}]}, "by_thermodynamics": {"about": "Each reactant's most favourable overall reaction by itself or with the film, whatever its rate, among the calculated solids and this network's gases, by rev-vdW-DF2's free energy at 300 °C.", "IrF6": "none", "H2": "none"}, "decomposition_in_the_gas": {"method": "Single points in Gaussian bases in our DFT code, on PBE0-D3(BJ) structures, for the single steps that a search with the learned potential OrbMol-v2 found likeliest. Saddles have transition-state theory's rates, and bonds that break without one a ceiling, from rejoining at every collision. The rates are for 10 Pa of the vapour in 100 Pa of N2, and are forward ones alone, so less is lost where the products rejoin. Surfaces, chains and routes of several steps aren't counted, and can be far faster. Against 5 measured rates of silanes' and aluminium alkyls' eliminations at high pressure, the rates were off by a mean factor of 18.1 in ωB97M-V, 19.8 in PBE0-D3(BJ) and 86.0 in r²SCAN-D4. As free-energy barriers, in ωB97M-V, 8 differences between them of over 0.2 eV (0.68 on average) were 29% off, and 100% had the right sign. So ωB97M-V missed our pass mark (tenfold, with differences under 50% off and 85% right in sign). No transition metal's rate was checked, nor the slowing at low pressure. These rates aren't in the simulation.", "IrF6": {"fastest_at_400_°C": "IrF6 → IrF5 + F", "log10 of a ceiling on the calculated channels' forward rate per second at 200, 300 and 400 °C": {"ωB97M-V": [-12.5, -7.4, -4.0], "PBE0-D3(BJ)": [-14.9, -9.2, -5.4], "r²SCAN-D4": [-21.1, -14.2, -9.4], "ωB97M(2)": [-13.8, -8.3, -4.7], "CCSD(T)": [-13.4, -8.0, -4.5]}}, "H2": {"fastest_at_400_°C": "H2 → 2 H", "log10 of a ceiling on the calculated channels' forward rate per second at 200, 300 and 400 °C": {"ωB97M-V": [-39.8, -31.6, -25.8], "PBE0-D3(BJ)": [-38.0, -30.1, -24.5], "r²SCAN-D4": [-39.4, -31.3, -25.6], "ωB97M(2)": [-39.8, -31.6, -25.8], "CCSD(T)": [-40.2, -31.9, -26.1]}}}}, "simulated_growth": {"about": "Simulated every 25 °C. Growth is the metal's atoms a nm² in the last cycle, and counts from 0.15. It's unlimited, as in chemical vapour deposition, if it's over 30 or if a dose of the precursor by itself still deposits over a quarter as much after 200 to 1,900 s of it, on the shared steps, which lack any traps or routes that this cycle's add. That deposit may then still be changing, by tenfold or more. What one reactant deposits otherwise is named at about that share, and etching is a net loss of the metal. Such rates assume an endless supply of gas. Self-limited growth needn't be saturated, since the cycle may clear the residues that stop a reactant by itself. A window is where growth is self-limited, the metal's share of the deposit is within 9 at.% of the film's, the precursor doesn't go on depositing with its residues, and no foreign solid is named. One is named only if it's favoured at the end of every dose (in unlimited growth, of the precursor's), among the elements and the incomplete set of compounds, nearly all binary, that were calculated. The face also has to hold over one atom a nm² of each of its foreign elements, even if only in whole ligands, so a solid may be favoured within a window too. Of several, the one that gains most for each of its atoms is named, though another may be more stable. All four functionals put every checked deposition from a halide, a carbonyl or RuO4 too far uphill, by about half of its enthalpy's mean size, so a lack of growth, or etching, may be false even where they agree.", "doubt": "IrF4 leaves as fast as its vapour pressure in the model allows at 50 to 75 °C in r²SCAN+rVV10. That rate is an upper bound, and the pressure can be several powers of ten off, so any etching, onset or end of growth there is unsure. Whether the film grows up to 400 °C in rev-vdW-DF2 is reversed if a metal atom can join or leave the film with one halogen, as at a kink.", "rev-vdW-DF2": {"outcomes": {"50 to 325 °C": "no growth of Ir", "350 to 650 °C": "etching"}, "°C": [100, 150, 200, 250, 300, 350, 400], "Ir in a cycle": [0, 0, 0, 0, 0, -0.53, -1.2], "Ir from the precursor alone": [0, 0, 0, 0, 0, -2.0, -3.8], "at_325_°C_where_the_cycles_give_no_growth": {"left_on_each_nm2": {}}}, "r²SCAN+rVV10": {"outcomes": {"50 to 400 °C": "no growth of Ir", "425 to 650 °C": "etching"}, "°C": [100, 150, 200, 250, 300, 350, 400], "Ir in a cycle": [0, 0, 0, 0, 0, 0, -0.032], "Ir from the precursor alone": [0, 0, 0, 0, 0, 0, 0], "at_400_°C_where_the_cycles_give_no_growth": {"left_on_each_nm2": {}}}, "optB88-vdW": {"outcomes": {"50 to 325 °C": "no growth of Ir", "350 to 650 °C": "etching"}, "°C": [100, 150, 200, 250, 300, 350, 400], "Ir in a cycle": [0, 0, 0, 0, -0.046, -1.3, -2.6], "Ir from the precursor alone": [0, 0, 0, 0, 0, -4.0, -5.4], "at_325_°C_where_the_cycles_give_no_growth": {"left_on_each_nm2": {}}}, "RPBE": {"outcomes": {"50 to 125 °C": "no growth of Ir", "150 to 650 °C": "etching"}, "°C": [100, 150, 200, 250, 300, 350, 400], "Ir in a cycle": [0, -2.6, -11, -22, -12, -10, -11], "Ir from the precursor alone": [0, -2.6, -12, -21, -12, -11, -12], "at_125_°C_where_the_cycles_give_no_growth": {"left_on_each_nm2": {}}}, "rev-vdW-DF2, if every adsorbate crowds every other": {"50 to 325 °C": "no growth of Ir", "350 to 650 °C": "etching"}, "rev-vdW-DF2, if a metal atom can join or leave the film with one halogen, as at a kink": {"50 to 100 °C": "self-limited growth", "125 °C": "no growth of Ir", "150 to 650 °C": "etching"}}, "one_simulated_cycle": {"about": "Cycle 3 of rev-vdW-DF2's simulation at 400 °C, on each nm². Only the largest amounts are given.", "doses": [{"dose": "IrF6", "gases_given_off_less_taken_up": {"IrF4(g)": 8.5, "IrF6(g)": -7.2, "IrF5(g)": 0.0093}, "left_after_its_purge": {"F*": 6.5, "IrF*": 2.6, "IrF2*": 0.22}}, {"dose": "H2", "gases_given_off_less_taken_up": {"HF(g)": 9.6, "H2(g)": -4.8}, "left_after_its_purge": {}}]}, "simulated_window_up_to_400_°C": {"rev-vdW-DF2": "none", "r²SCAN+rVV10": "none", "optB88-vdW": "none", "RPBE": "none", "agreement": "No functional has one.", "rev-vdW-DF2, if every adsorbate crowds every other": "none", "rev-vdW-DF2, if the steps whose tops weren't found have no barrier": "none", "rev-vdW-DF2, if a metal atom can join or leave the film with one halogen, as at a kink": "50 to 100 °C"}}